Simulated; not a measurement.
{"material": "amorphous SiO₂/largely crystalline HfO₂ with an oxide layer of 75% Ho and 25% Ba", "family": "dipole layers between amorphous silica and largely crystalline hafnia", "design": {"dopant": "Ba", "codopant": "Ho", "share": 75}, "added_cations_1e14_per_cm2": {"Ba": 1.81, "Ho": 5.44}, "method": "Learned potentials made this structure. NEP89 quenched the two films, and PET-MAD relaxed them, and then, with every mass set to 25 u, melted the middle of the stack at 5000 K, held it at 3200 K for 4.5 ps, cooled it to 1400 K in 9 ps and then to 100 K, and relaxed it. r²SCAN in our DFT code at 500 eV (PAW, Γ point, dipole correction) then relaxed it for up to 12 steps, towards 0.12 eV/Å. Atoms tagged 0 stayed where the potentials put them, and those tagged 2 moved as one body. The undoped stacks' and crystalline oxides' values were calculated beforehand in our DFT code, with the same PAW files. A threshold shift is the vacuum step of a blank, which is the same stack with a layer of HfO₂, less this stack's. The learned potential is poor for open 4f shells, so it melted Y in place of Ho, and only the DFT relaxation tells the two apart. There Ho is trivalent, with its 4f electrons held in the core, so their levels are left out of the gap.", "check_against_measurements": "This method missed its check: for six elements, differences between mean shifts were 0.32 V off, where 0.25 was allowed and predicting no change gives 0.44. That supports a large change's direction, and not its size. The other quantities are unchecked. No measured shift was compared for Ba. No measured shift was compared for Ho.", "limits": "There is no silicon channel, gate metal or fixed charge, and the layer was put at the interface by hand. The potentials have no explicit long-range electrostatics. PET-MAD's energies favour large dipoles more than r²SCAN's do, so it probably exaggerates differences between layers. The slab's free faces can set its gap. The melt's height is fixed by an assumed volume for each oxide, which the added thickness mostly repeats.", "note": "This is one small glass. Its step scatters from glass to glass by 0.6 to 1.2 V, depending on the layer, so only the mean of many is a prediction. A state's shares are as our DFT code divides it among the atoms, and another division would give other shares.", "caution": "Some of these results are doubtful; see the notes after them.", "zero_of_the_shifts": "The blank only adds HfO₂ to HfO₂, which should shift nothing, yet its vacuum step lies 0.26 ± 0.05 V from that of the stack with no layer, for an unknown cause. So the zero of these shifts is unsure by about that much, and those from the blank were mostly more negative than the measured ones.", "threshold_shift_of_all_cells_V": {"mean": -0.553, "standard_error": 0.078, "cells": 128, "mean_from_the_stack_with_no_layer": -0.289}, "r2SCAN": {"vacuum_step_hafnia_less_silica_eV": -0.095, "slab_gap_eV": 3.733, "highest_filled_state_shares": {"Si": 0.0, "O": 0.94, "Hf": 0.06, "Ho": 0.0, "Ba": 0.0}, "lowest_empty_state_shares": {"Si": 0.1, "O": 0.56, "Hf": 0.04, "Ho": 0.29, "Ba": 0.0}, "threshold_shift_V": -1.065, "largest_force_left_eV_per_angstrom": 0.093, "dopants": {"Ba": {"effective_coordination_number": 6.15, "oxygen_bond_angstrom": 2.717, "share_of_its_oxygens_on_Si": 0.21, "share_of_its_oxygens_on_Hf": 0.79}, "Ho": {"effective_coordination_number": 4.86, "oxygen_bond_angstrom": 2.223, "share_of_its_oxygens_on_Si": 0.38, "share_of_its_oxygens_on_Hf": 0.67}}, "Si_O_Si_bridges": 43, "oxygens_on_one_Si": 10, "O_O_bonds": 0}, "structure_from_the_learned_potentials": {"cell_angstrom": [10.5, 10.5, 30.0], "elements": "Si Si O O Si O Si O Si Si O O O O O O Si O O Si O O Si O O O O O Si O O O O Si O O Si Si O O Si O Si Si O O Si Si O O O O O O Si O O O O O O O Si O O Si O Si Si O O Si O O O O O O Hf O Hf O O O Hf O O O O O O O Hf O O Hf O O O Hf O Hf Hf Hf Hf O Hf O Hf Hf O Hf O O O O O Hf O O Hf Hf O O Hf Hf O O O O O O O O O Hf Hf O O O Hf O Hf Hf O Ho O Ho O Ho O Ho O Ho O O O O Ba O Ba Ho O", "tags": "0101000011100001110111100100111111100110000111000101011000111001111011102221111221112111112212221111212212212112212121122121211112111222112111121111111111111111111", "positions_angstrom": [[4.026, 0.804, 6.315], [8.57, 4.842, 10.559], [7.85, 9.579, 5.469], [7.82, 6.323, 10.167], [6.425, 9.243, 6.226], [7.815, 1.216, 8.682], [9.622, 6.257, 6.144], [5.628, 2.714, 8.962], [4.559, 6.353, 13.793], [2.52, 2.639, 10.901], [1.132, 6.222, 12.309], [0.784, 2.546, 5.624], [5.471, 4.987, 5.675], [0.204, 5.222, 5.443], [9.85, 6.064, 7.763], [5.458, 7.53, 9.815], [7.054, 2.226, 9.665], [1.746, 9.98, 9.708], [6.724, 6.075, 7.736], [6.413, 6.311, 9.295], [10.046, 4.751, 9.917], [3.567, 3.795, 10.437], [0.294, 6.404, 13.751], [9.876, 7.841, 5.797], [8.093, 5.905, 5.634], [5.29, 8.768, 12.003], [2.8, 4.302, 5.563], [1.184, 4.244, 7.636], [4.533, 7.548, 11.165], [7.278, 1.376, 11.098], [1.486, 6.228, 9.508], [2.205, 1.973, 9.452], [8.126, 9.707, 12.628], [4.644, 3.965, 9.264], [5.612, 5.067, 9.884], [3.598, 0.368, 7.848], [8.024, 10.09, 8.592], [1.467, 7.034, 10.942], [4.727, 6.245, 12.142], [4.524, 2.376, 6.159], [1.084, 0.961, 5.927], [5.212, 10.276, 5.842], [9.383, 9.387, 6.038], [8.363, 0.089, 11.314], [8.465, 3.123, 17.781], [3.32, 1.583, 11.881], [1.238, 4.073, 6.024], [2.177, 0.593, 8.637], [4.113, 4.438, 7.816], [6.281, 9.332, 14.46], [6.049, 7.687, 5.828], [2.96, 7.719, 10.957], [2.629, 0.649, 5.446], [8.023, 9.526, 10.093], [4.956, 9.162, 13.578], [6.734, 9.429, 7.829], [9.28, 9.691, 7.644], [1.032, 0.646, 7.515], [7.839, 3.602, 9.848], [1.253, 3.139, 11.684], [0.375, 8.258, 10.94], [10.432, 10.447, 5.345], [4.257, 4.004, 6.258], [4.076, 7.891, 14.086], [8.299, 4.851, 12.149], [0.787, 9.831, 11.009], [8.811, 1.936, 13.361], [0.467, 5.274, 8.656], [2.672, 0.662, 13.062], [9.981, 0.332, 11.047], [1.66, 10.101, 12.347], [6.55, 6.152, 6.142], [5.527, 9.79, 23.843], [7.993, 8.371, 22.5], [2.978, 9.914, 23.956], [6.031, 3.612, 19.143], [9.799, 5.209, 18.846], [0.258, 1.185, 21.943], [9.656, 4.363, 16.567], [0.0, 9.942, 23.999], [9.829, 1.368, 23.646], [1.136, 7.267, 14.837], [0.269, 8.267, 21.976], [6.761, 1.873, 15.245], [9.596, 4.705, 23.513], [0.46, 1.481, 18.472], [7.764, 4.429, 15.528], [4.651, 6.902, 16.673], [7.691, 2.197, 20.555], [0.276, 4.819, 21.906], [3.089, 6.572, 23.884], [8.017, 4.519, 22.329], [5.925, 1.583, 19.916], [0.593, 3.03, 23.792], [8.462, 6.397, 23.974], [6.749, 9.976, 22.273], [6.101, 1.211, 17.938], [1.74, 9.39, 17.202], [5.46, 4.842, 21.849], [1.978, 8.371, 19.034], [5.557, 1.315, 22.037], [5.651, 8.099, 19.665], [4.232, 8.254, 23.394], [1.922, 3.026, 22.267], [3.174, 5.549, 16.594], [2.745, 8.281, 21.98], [1.634, 9.977, 22.35], [9.863, 9.854, 15.796], [4.284, 1.068, 23.647], [6.651, 2.902, 17.0], [1.725, 6.601, 20.149], [9.654, 8.046, 23.551], [0.402, 6.457, 23.855], [5.516, 8.188, 21.739], [2.822, 4.819, 22.039], [4.037, 2.37, 20.12], [5.81, 1.758, 24.655], [4.467, 4.465, 20.013], [1.913, 6.868, 17.557], [8.68, 2.977, 24.355], [6.958, 6.346, 22.456], [1.277, 4.959, 19.038], [8.068, 0.887, 22.925], [1.595, 3.274, 20.168], [4.352, 4.955, 23.548], [0.287, 8.146, 16.421], [10.246, 8.297, 18.614], [7.665, 6.583, 20.442], [4.891, 6.334, 19.673], [3.508, 3.032, 23.717], [1.668, 10.102, 20.181], [2.947, 1.309, 17.56], [1.161, 4.516, 17.013], [5.581, 6.784, 23.83], [2.762, 1.163, 22.125], [1.716, 6.481, 22.285], [6.377, 5.961, 16.343], [7.033, 8.228, 18.163], [6.04, 4.31, 24.334], [3.254, 4.639, 18.422], [2.243, 1.447, 19.351], [5.242, 4.351, 16.494], [8.611, 7.055, 18.592], [6.869, 2.824, 23.415], [3.951, 8.901, 19.031], [7.629, 7.364, 12.587], [7.351, 5.532, 17.967], [7.347, 3.421, 13.693], [6.189, 6.249, 14.173], [0.273, 2.92, 13.574], [9.415, 7.217, 13.471], [8.157, 0.222, 14.637], [3.959, 10.423, 13.756], [0.998, 1.0, 16.455], [1.854, 1.417, 14.228], [6.546, 10.08, 20.266], [3.591, 5.336, 14.545], [10.46, 4.936, 14.389], [9.333, 0.217, 19.765], [9.335, 6.688, 16.632], [4.527, 9.927, 16.707], [8.063, 4.212, 19.852], [10.166, 2.608, 15.708]]}, "structure_after_r2SCAN": {"cell_angstrom": [10.5, 10.5, 30.0], "elements": "Si Si O O Si O Si O Si Si O O O O O O Si O O Si O O Si O O O O O Si O O O O Si O O Si Si O O Si O Si Si O O Si Si O O O O O O Si O O O O O O O Si O O Si O Si Si O O Si O O O O O O Hf O Hf O O O Hf O O O O O O O Hf O O Hf O O O Hf O Hf Hf Hf Hf O Hf O Hf Hf O Hf O O O O O Hf O O Hf Hf O O Hf Hf O O O O O O O O O Hf Hf O O O Hf O Hf Hf O Ho O Ho O Ho O Ho O Ho O O O O Ba O Ba Ho O", "tags": "0101000011100001110111100100111111100110000111000101011000111001111011102221111221112111112212221111212212212112212121122121211112111222112111121111111111111111111", "positions_angstrom": [[4.026, 0.804, 6.315], [8.615, 4.804, 10.557], [7.85, 9.579, 5.469], [7.886, 6.288, 10.158], [6.425, 9.243, 6.226], [7.815, 1.216, 8.682], [9.622, 6.257, 6.144], [5.628, 2.714, 8.962], [4.966, 6.56, 13.794], [2.547, 2.672, 10.829], [1.33, 6.144, 12.227], [0.784, 2.546, 5.624], [5.471, 4.987, 5.675], [0.204, 5.222, 5.443], [9.85, 6.064, 7.763], [5.628, 7.642, 9.757], [7.052, 2.204, 9.684], [1.827, 9.969, 9.708], [6.724, 6.075, 7.736], [6.475, 6.336, 9.297], [10.073, 4.7, 9.89], [3.579, 3.851, 10.413], [0.526, 6.376, 13.669], [9.876, 7.841, 5.797], [8.093, 5.905, 5.634], [5.252, 9.117, 11.834], [2.8, 4.302, 5.563], [1.184, 4.244, 7.636], [4.727, 7.735, 11.112], [7.322, 1.332, 11.095], [1.513, 6.233, 9.456], [2.234, 2.002, 9.385], [8.33, 9.669, 12.609], [4.671, 3.994, 9.258], [5.608, 5.13, 9.872], [3.598, 0.368, 7.848], [8.024, 10.09, 8.592], [1.626, 7.008, 10.897], [5.255, 6.562, 12.141], [4.524, 2.376, 6.159], [1.084, 0.961, 5.927], [5.212, 10.276, 5.842], [9.383, 9.387, 6.038], [8.459, 0.082, 11.304], [8.856, 2.992, 17.696], [3.391, 1.626, 11.776], [1.238, 4.073, 6.024], [2.177, 0.593, 8.637], [4.113, 4.438, 7.816], [6.436, 9.646, 14.303], [6.049, 7.687, 5.828], [3.148, 7.619, 10.9], [2.629, 0.649, 5.446], [8.08, 9.518, 10.086], [5.113, 9.402, 13.45], [6.734, 9.429, 7.829], [9.28, 9.691, 7.644], [1.032, 0.646, 7.515], [7.824, 3.587, 9.875], [1.258, 3.134, 11.583], [0.532, 8.231, 10.958], [10.432, 10.447, 5.345], [4.257, 4.004, 6.258], [4.383, 8.063, 14.039], [8.421, 4.842, 12.148], [0.878, 9.815, 11.015], [8.906, 1.946, 13.236], [0.467, 5.274, 8.656], [2.761, 0.742, 12.987], [10.074, 0.311, 10.991], [1.767, 10.123, 12.332], [6.55, 6.152, 6.142], [5.988, 9.647, 23.655], [8.454, 8.228, 22.312], [3.439, 9.77, 23.768], [6.435, 3.502, 19.046], [10.205, 5.12, 18.722], [0.716, 1.064, 21.753], [9.975, 4.307, 16.476], [0.462, 9.798, 23.811], [10.29, 1.224, 23.458], [1.386, 7.313, 14.665], [0.725, 8.117, 21.786], [7.004, 1.927, 15.186], [10.057, 4.561, 23.325], [0.836, 1.427, 18.349], [8.083, 4.417, 15.424], [4.99, 6.941, 16.539], [8.124, 2.07, 20.414], [0.734, 4.677, 21.721], [3.55, 6.428, 23.696], [8.478, 4.376, 22.141], [6.37, 1.446, 19.744], [1.054, 2.887, 23.605], [8.923, 6.254, 23.786], [7.21, 9.832, 22.085], [6.506, 1.166, 17.77], [2.068, 9.321, 17.056], [5.923, 4.686, 21.661], [2.376, 8.238, 18.86], [6.018, 1.172, 21.849], [6.039, 7.937, 19.469], [4.693, 8.11, 23.206], [2.383, 2.883, 22.079], [3.647, 5.49, 16.452], [3.206, 8.137, 21.792], [2.095, 9.834, 22.162], [10.138, 9.859, 15.719], [4.745, 0.924, 23.459], [7.013, 2.978, 16.954], [2.171, 6.473, 19.971], [10.115, 7.903, 23.363], [0.863, 6.313, 23.667], [5.956, 8.057, 21.541], [3.284, 4.675, 21.852], [4.463, 2.192, 19.914], [6.271, 1.614, 24.467], [4.817, 4.311, 19.889], [2.28, 6.739, 17.401], [9.141, 2.833, 24.167], [7.419, 6.202, 22.269], [1.7, 4.847, 18.834], [8.529, 0.744, 22.737], [2.084, 3.178, 19.988], [4.813, 4.811, 23.36], [0.591, 8.155, 16.285], [10.603, 8.201, 18.485], [8.075, 6.479, 20.267], [5.322, 6.17, 19.514], [3.969, 2.888, 23.53], [2.096, 9.983, 19.992], [3.263, 1.275, 17.335], [1.503, 4.358, 16.86], [6.042, 6.64, 23.643], [3.223, 1.019, 21.938], [2.177, 6.338, 22.098], [6.812, 6.099, 16.357], [7.324, 7.831, 17.821], [6.501, 4.166, 24.147], [3.671, 4.542, 18.261], [2.645, 1.338, 19.153], [5.612, 4.452, 16.402], [9.059, 6.884, 18.472], [7.33, 2.681, 23.227], [4.349, 8.758, 18.864], [7.863, 7.34, 12.504], [7.825, 5.277, 17.837], [7.451, 3.425, 13.684], [6.578, 6.476, 14.219], [0.336, 2.939, 13.479], [9.629, 7.142, 13.378], [8.394, 0.309, 14.586], [4.042, 10.579, 13.74], [1.264, 0.993, 16.309], [1.942, 1.534, 14.112], [7.006, 9.915, 20.043], [4.003, 5.439, 14.374], [10.742, 4.92, 14.341], [9.776, 0.114, 19.644], [9.673, 6.626, 16.495], [4.848, 9.924, 16.563], [8.48, 4.075, 19.728], [10.344, 2.516, 15.583]]}, "notes_on_the_results": {"known_limit": "Where our DFT code holds a lanthanide's 4f shell in the core, it uses pslibrary's PAW files with an added f projector. That projector was set by agreement with VASP, so a repeat in VASP isn't wholly independent. "}, "run_times": ["melt and quench of 2 cells with the learned potential PET-MAD, 64 runs (163 atoms): 2,783 to 5,676 s each on 4 vCPUs (AMD EPYC, Intel Xeon).", "r²SCAN relaxation in our DFT code, 128 runs (163 atoms): 131 to 1,271 s each on 16 vCPUs (AMD EPYC, Intel Xeon).", "HSE06 single point in our DFT code, 4 runs (163 atoms): 660 to 1,453 s each on 16 vCPUs (Intel Xeon)."]}